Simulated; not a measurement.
{"formula": "Cd2ZnTe2Se", "space_group": "Cmc2_1", "property": "point defect", "of": {"defect": "Li on Zn's site"}, "method": {"name": "HSE06 supercell at one k-point, with the atoms held where r²SCAN+rVV10 left them after a search in PBEsol, and corrected for its size", "program": "VASP 6.6.1, with our DFT code for the band gap and the permittivities, and pydefect 0.10.1 for the correction", "known_error": "Only two deep acceptors' levels were checked, which were 0.06 and 0.13 eV deeper than measured."}, "notes": ["Charges from +1 to −1 were calculated, in a supercell of 48 atoms whose images lie 10.4 Å apart. There, at one mean-value k-point, away from Γ, VASP relaxed eight defect structures with PBEsol, and then, with r²SCAN+rVV10, the best at each charge that the defect held. A relaxation stops, often at its first step in the second functional, once it is predicted to gain under 4 meV more in the first or 8 meV in the second, and that gain is counted. One that runs out of steps may have up to 50 meV left. The size correction (after Kumagai and Oba) uses a static permittivity of 10.0 to 10.5 by axis.", "Only the nearest neighbours are listed, so longer bonds may be left out.", "A shallow level's depth isn't the hybrid's own, since the model takes its mass and permittivity from the study in r²SCAN.", "The remaining notes are on the crystal's structure and ground state.", "The gap in r²SCAN+rVV10 is typically 20 to 30% too narrow, by our tests.", "With spin–orbit coupling a gap in r²SCAN+rVV10 is usually too narrow, so it needn't be nearer the real one than the gap without."], "caution": "Some of these results are doubtful; see the notes after them.", "values": {"host_band_gap_eV": 1.75, "stable_charges": [0, -1], "transition_levels": [{"charges": "0/-1", "above_valence_band_eV": 0.06, "below_conduction_band_eV": 1.69, "kind": "shallow acceptor"}]}, "structure": {"cell": {"a": 13.283, "b": 7.594, "c": 7.158}, "sites": [["Cd", "8b", 0.1564, 0.1779, 0], ["Zn", "4a", 0, 0.3558, 0.4768], ["Te", "8b", 0.1562, 0.1794, 0.6063], ["Se", "4a", 0, 0.3562, 0.1321]], "relaxed_in": "r²SCAN+rVV10", "starting_structure": "a calculated one from the Alexandria database"}, "ground_state": {"method": "r²SCAN+rVV10", "program": "our DFT code", "energy_above_hull_meV_per_atom": 30, "magnetic_order": "none"}, "notes_on_the_results": {"notes": ["VASP then ran HSE06 on two of the defect's structures and on the perfect cell, with the atoms held. Those are the states that were stable in r²SCAN or might become so, and the hybrid hasn't tested any other charge. The valence-band top is the perfect cell's highest level, moved by r²SCAN's step from its k-point to the true top, and the gap of 1.7 eV is HSE06's by our DFT code. These values leave out spin–orbit coupling, which narrows the ground state's gap by 0.20 eV.", "As the Fermi level rises through the gap, the defect's charge goes from 0 to −1. (0/−1) is shallow: no deeper state of its hole was found, and a hydrogen-like model with a calculated band mass of 0.47 free-electron masses binds it by roughly 0.061 eV. No positive state was found to be stable in the gap.", "Counting from the valence-band top, the study from r²SCAN+rVV10's energies, in the same gap, has (0/−1) shallow, about 0.061 eV from the valence-band top by a hydrogen-like model.", "At a charge of −1, it has 2 Se at 2.48 Å and 2 Te at 2.70 Å, where Zn had 2 Se at 2.46 Å and 2 Te at 2.64 Å.", "In HSE06 some of the charge is in a band at a charge of 0, so that state is left out.", "These further numbers aren't settled. A state at a charge of 0 isn't counted, since some of the charge is in a band. If it is counted, then by HSE06's own states, at 0 and −1, (0/−1) lies 0.09 eV above the valence-band top. The energy of so spread a hole depends on the cell. At its one k-point, the perfect crystal's highest filled level lies 0.21 eV below the valence-band top, and the hole gains up to 0.09 eV by exchange with itself."]}, "run_times": {"this_property": ["Our DFT code, r²SCAN single point, 2 runs (12 atoms): 11 s (36 k-points) and 20 s (120 k-points) on 4 vCPUs (AMD EPYC 9R45).", "Our DFT code, r²SCAN single point with band energies, 3 runs (12 atoms): from 31 s (64 k-points, bands at 4 k-points) to 43 s (36 k-points, bands at 51 k-points) on 4 vCPUs (Intel Xeon), summing to 1.9 min.", "Our DFT code, HSE06 single point (12 atoms, 48 k-points): 3.2 min on 16 vCPUs (AMD EPYC).", "Our DFT code, r²SCAN DFPT Γ-point phonons, permittivity and Born charges with their ground state (12 atoms, 72 k-points, 6×6×6 k-mesh for the density and further k-points of its own for the field's response): 3.8 min on 16 vCPUs (Intel Xeon).", "pydefect, finite-size charge corrections, 8 runs: 2 to 3 s each on 4 vCPUs, summing to 17 s.", "Its runs, timed or not, include those on the perfect crystal, and the semilocal search for the defect's structures."]}}